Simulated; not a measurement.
{"formula": "Mn2NiGa", "space_group": "F-43m", "property": "optical response and colour of a metal", "method": {"name": "r²SCAN", "program": "dft", "known_error": "In our tests on 21 metals, its reflectance near 633 nm missed the measured one by 4 percentage points in the median, but by 19 to 28 in copper, TiN and AuAl₂, and in an earlier test by 38 in VN."}, "notes": ["The spectrum is that of independent particles, without local fields or spin–orbit coupling. The free electrons' damping isn't calculated, but taken as 0.1 eV. The transitions between bands are smeared by 0.1 eV, and their lifetimes, which would smooth peaks and dips, are left out.", "A reflectance is a flat surface's at normal incidence, and the colour is that of its mirror reflection in daylight. They and ε are means over polarisations. The film is free-standing and has that mean ε, and the sunlight is AM1.5G. The sphere is far smaller than the wavelength, and a value for a range is a mean over photon energy. The dip is the lowest clear local minimum from 390 to 750 nm, and its place is only rough.", "These are the figures of the magnetic order that is given, and can change much with that order. The plasma energy and colour can be far off if the moments are false.", "The lowest plasmon is taken as the first energy at which ε₁ rises through zero with an ε₂ under 2, or under 5 if that zero is sharp. The strongest peak of energy loss can lie far higher. Over 8 eV ε₁ often grazes zero, so the plasmon can be many eV wide, and another zero could have counted. Its energy hasn't been tested against measurement.", "The remaining notes are on the crystal's structure and ground state.", "r²SCAN can give a metal moments that are too large, or that the real one lacks, and can choose the wrong order.", "r²SCAN's large moments on Mn made several metals' volumes over 5% too large in our tests."], "caution": "The crystal's structure or ground state is in some doubt; see the notes after the results.", "structure": {"cell": {"a": 5.916}, "sites": [["Mn", "4a", 0, 0, 0], ["Mn", "4c", 0.25, 0.25, 0.25], ["Ni", "4b", 0.5, 0.5, 0.5], ["Ga", "4d", 0.75, 0.75, 0.75]], "relaxed_in": "r²SCAN", "starting_structure": "a calculated one from the Alexandria database"}, "values": {"unscreened_plasma_energy_of_free_electrons_eV": 4.26, "lowest_plasmon_eV": 15.09, "interband_onset_eV": null, "reflectance_percent": {"450 nm": 45, "550 nm": 41, "633 nm": 44, "650 nm": 43}, "permittivity_at_633_nm": {"ε1": 5.0, "ε2": 14}, "dip_in_reflectance": {"wavelength_nm": 540, "reflectance_percent": 41}, "interband_ε2": {"0.5 eV": 42, "0.75 eV": 25, "1 eV": 24, "1.25 eV": 26, "1.5 eV": 18, "2 eV": 14, "3 eV": 19, "5 eV": 9.9}, "colour_CIELAB": {"L*": 71, "a*": 2, "b*": -3, "C*": 4}, "sunlight_absorbed_by_an_opaque_piece_percent": 48, "daylight_through_a_10_nm_film_percent": 31, "absorption_of_a_small_sphere_in_water_um2_per_um3": {"400 to 700 nm": 12, "700 to 1350 nm": 7.1}, "mean_interband_ε2_from_800_to_2500_nm": 26}, "ground_state": {"method": "r²SCAN", "program": "dft", "energy_above_hull_meV_per_atom": 33, "magnetic_order": "ferrimagnetic"}, "notes_on_the_results": {"notes": ["The mean ε₁ first rises through zero at 1.03 eV, but with an ε₂ of 26 that is too damped to count as a plasmon. The lowest zero that is sharp, or has little loss, is the plasmon at 15.09 eV.", "Up to 8 eV, the mean ε₂ of the transitions between bands has local peaks of 19 at 3.0 eV, 10 at 5.1 eV and 6.7 at 7.1 eV. It is already over 1 at 0.3 eV, the lowest energy that is looked at, so no onset is given. A clear window, in which it stays under 1 just above the plasmon, is looked for only where the plasmon lies under 5 eV.", "Between 0.5 and 5 eV, a small sphere of it in water absorbs with its most prominent peak at 4.55 eV, where its cross-section for each volume is 57 μm² per μm³ and ε is −1.4 + 8.0i. The sphere's plasmon needs ε₁ near −3.5 and a small ε₂.", "The remaining notes are on the crystal's structure and ground state.", "Another structure of this formula, one from the Materials Project in space group I-4m2, lies 7 meV per atom below the crystal."]}, "run_times": {"this_property": ["r²SCAN single point with independent-particle optics (4 atoms, 16×16×16 k-mesh, 65 bands, k·p interpolation between the k-points, spin-polarised): 2.5 min on 4 vCPUs (Intel Xeon)."]}}